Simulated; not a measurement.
{"formula": "K2LaPuO4", "space_group": "P2/m", "property": "refractive index and optical absorption", "method": {"name": "r²SCAN by independent particles, moved to HSE06's gap, without excitons, local fields, phonons or spin–orbit coupling", "program": "dft", "known_error": "We have no test on magnets, and in our tests on 54 other crystals with direct gaps over 1.2 eV, it missed the refractive index measured below the gap by 3% on average."}, "notes": ["Spin–orbit coupling, which is left out, splits a partly filled f shell, and may change the gap and this spectrum markedly.", "The onsets share the error of HSE06's gap. We have no test on such magnets, and in our tests on four magnetic dioxides of actinides HSE06 missed the measured gap by 0.3 eV on average.", "The remaining notes are on the crystal's structure and ground state.", "A partly filled 5f shell has several states in r²SCAN, and a calculation can end in one that is up to 0.1 eV per atom above the lowest, with another gap and another ranking of the magnetic orders.", "r²SCAN puts the filled 5f levels of plutonium too high and the empty ones too low, so the real gap may be much wider than r²SCAN's, as it was by 1.5 to 2 eV in our tests of three dioxides.", "With spin–orbit coupling a gap in r²SCAN is usually too narrow, so it needn't be nearer the real one than the gap without.", "r²SCAN can choose the wrong magnetic order, or give one to a crystal that really has none."], "caution": "Some of these results are doubtful; see the notes after them.", "values": {"refractive_index_at_long_wavelengths": 1.91, "electronic_permittivity": 3.65, "refractive_index_at_589_nm": 1.98, "refractive_index_at_589_nm_by_polarisation": {"nearly perpendicular to the ab plane": 1.85, "along b": 2.02, "at 6° from a": 2.05}, "birefringence_at_long_wavelengths": 0.153, "birefringence_at_589_nm": 0.193, "abbe_number": null, "onset_of_direct_absorption_at_1_per_μm_eV": 2.94, "onset_above_band_gap_eV": 0.29, "onset_of_direct_absorption_at_10_per_μm_eV": 3.69, "direct_absorption_at_589_nm_per_μm": 0, "efficiency_of_an_ideal_solar_cell_0.5_μm_thick_by_direct_absorption_percent": 6.0}, "structure": {"cell": {"a": 6.307, "b": 3.671, "c": 6.552, "beta": 108.64}, "sites": [["K", "1a", 0, 0, 0], ["K", "1e", 0.5, 0.5, 0], ["La", "1f", 0, 0.5, 0.5], ["Pu", "1g", 0.5, 0, 0.5], ["O", "2m", 0.2374, 0, 0.6924], ["O", "2n", 0.277, 0.5, 0.3082]], "relaxed_in": "r²SCAN", "starting_structure": "a calculated one from the Alexandria database"}, "ground_state": {"method": "r²SCAN", "program": "dft", "energy_above_hull_meV_per_atom": 3, "magnetic_order": "antiferromagnetic", "kind_of_order_is_decided_in_this_method": false}, "notes_on_the_results": {"notes": ["Every transition is moved up by 1.61 eV, which makes the least direct gap 2.64 eV, as in HSE06. That is also its band gap.", "The transition across r²SCAN's least direct gap is forbidden or nearly so: its Kane energy 2|p|²/m is under 0.01 eV. No transition at that point up to 3.0 eV higher has a mean Kane energy of 1 eV.", "Some polarisation reaches 1 per μm at 2.83 eV, and at 2.98 eV all of them do, a spread of 0.14 eV. The first polarisation lies at 23° from c and the last at 45° from c, 68° apart. In between, the strongest absorption falls back to 1.3 per μm, at 2.91 eV.", "Up to 10 eV, the mean ε₂, smoothed by 0.1 eV, has peaks of 1.5 at 4.0 eV and 3.8 at 9.0 eV.", "The mean index rises by 0.0693 from 656 to 486 nm, for an Abbe number of 14.1, which doesn't count, since the crystal absorbs at or near those wavelengths.", "Sunlight (AM1.5G) offers 4.6 mA/cm² above the band gap of 2.64 eV, of which a film 500 nm thick on a mirror, with no reflection at its front, absorbs 2.8. With only the radiative loss of a perfect absorber with that gap, a film's efficiency would be 6.0%. That is as uncertain as the absorption near the edge.", "The shift exceeds the gap that it corrects, so the strength of the absorption near the edge is uncertain. Where that absorption is strong, the index is uncertain too, even at long wavelengths. In a magnet one shift for all transitions is crude, and those within an ion's own shell, which colour many such crystals, are missing. With Pu, spin–orbit coupling could lower the edge by anything from almost nothing to about 1.2 eV, and no value from this spectrum is corrected for that. If p, d or f levels of Pu form a band edge, spin–orbit coupling mixes them, which can brighten a weak or forbidden transition, though not one that parity forbids, and can shrink the spread between polarisations. r²SCAN misplaces the f levels of La and Pu, so the transitions from or to them are unreliable.", "The remaining notes are on the crystal's structure and ground state.", "The ground state's moments on plutonium are the spins alone, without the orbital moments that spin–orbit coupling brings. The real moments on plutonium, and their order, may be quite different, or they may vanish.", "The magnetic order is undecided, since the lowest states are too close to rank with confidence.", "The gap depends on the order: in r²SCAN and on the same k-points, another state, with a net moment of 5.0 μB per formula unit, has a gap that is 0.31 eV narrower."]}, "run_times": {"this_property": ["HSE06 single point with band energies, 2 runs (16 atoms, 3×3×3 k-mesh, bands at 5 k-points, spin-polarised): 5.5 to 7.6 min each on 16 vCPUs (Intel Xeon).", "PBEsol+U single point, 2 runs (16 atoms, 2×2×2 k-mesh, spin-polarised): 14 to 15 s each on 4 vCPUs (Intel Xeon).", "PBEsol+U search for the lowest filling of the orbitals (16 atoms, 2×2×2 k-mesh, spin-polarised, light settings): 35 s on 4 vCPUs (Intel Xeon).", "r²SCAN single point with independent-particle optics, 2 runs (16 atoms, 5×5×5 k-mesh, spin-polarised): 26 s (1 k-point for the optics, 71 empty bands) and 5.2 min (106 empty bands, k·p interpolation between the k-points) on 16 vCPUs.", "Together these used 5.1 vCPU-hours."]}}